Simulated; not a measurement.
{"formula": "Rb3TiF7", "space_group": "P4/mbm", "property": "surface energy and band edges", "of": {"face": "(1 0 0)", "termination": "Rb, with F at 0.21 Å beneath it as cut"}, "method": {"name": "r²SCAN on a slab, with HSE06 for the band edges that are marked so", "program": "dft", "known_error": "In our tests on ten faces, ionisation energies were on average 0.4 eV off in HSE06 and 0.8 in r²SCAN, and up to 1.1 and 1.7 too low (MgO), and seven faces' affinities 0.3 and 0.4 eV off on average, and up to 0.9 and 1.2; the surface energy is untested."}, "notes": ["The band edges are the crystal's own, and leave out the face's states in the gap.", "The cut breaks 16.7 Rb–F (2.77 to 3.02 Å) bonds per nm², for the two new faces together.", "The slab is bare and stoichiometric. A learned potential (PET-OMat) chose its cut and starting positions, from which r²SCAN relaxed it, with its middle held. A reconstruction may have been missed.", "The remaining notes are on the crystal's structure and ground state.", "The gap of a halide in r²SCAN is typically 25 to 35% too narrow, by our tests."], "caution": "Some of these results are doubtful; see the notes after them.", "values": {"surface_energy_J_per_m2": null, "ionisation_energy_eV": 6.41, "electron_affinity_eV": 2.72, "ionisation_energy_hse06_eV": 7.46, "electron_affinity_hse06_eV": 2.18, "gap_at_face_eV": 3.58, "empty_surface_states_below_conduction_bottom_eV": 0.1, "tensile_surface_stress_averaged_over_directions_N_per_m": 0.2, "outer_atoms_move_out_from_slab_middle_A": {"Rb": -0.17}}, "structure": {"cell": {"a": 8.075, "c": 5.949}, "sites": [["Rb", "2a", 0, 0, 0], ["Rb", "4h", 0.1898, 0.6898, 0.5], ["Ti", "2d", 0, 0.5, 0], ["F", "2b", 0, 0, 0.5], ["F", "4g", 0.1636, 0.6636, 0], ["F", "8k", 0.3863, 0.8863, 0.2263]], "relaxed_in": "r²SCAN", "starting_structure": "a measured one from the Crystallography Open Database", "slab": {"atoms": 66, "thickness_A": 24.2, "surface_cell": {"a": 5.95, "b": 8.08, "gamma": 90.0}}}, "ground_state": {"method": "r²SCAN", "program": "dft", "energy_above_hull_meV_per_atom": 7, "magnetic_order": "none"}, "notes_on_the_results": {"notes": ["Relaxed in a learned potential, the crystal would itself distort in this face's cell. That may have lowered the surface energy by up to 0.02 J/m², so it isn't given as a value. The slab's free planes may have distorted too, so its other values are less sure."]}, "run_times": {"this_property": ["The learned potential PET-OMat, first guess at the structure, which DFT may not use (22 atoms): 11 s on 4 vCPUs (AMD EPYC).", "The learned potential PET-OMat, screening and relaxations of candidate slabs, 3 runs (at most 128 atoms): from 2.2 min (1 face) to 17 min (14 faces) on 16 vCPUs, summing to 24 min.", "r²SCAN relaxation in a fixed cell, 5 runs (cell with vacuum): from 24 s (44 atoms, 6 k-points, 5 steps) to 45 s (66 atoms, 4 k-points, 7 steps) on 16 vCPUs (AMD EPYC), summing to 3.0 min.", "r²SCAN single point, 6 runs (cell with vacuum): from 20 s (44 atoms, 12 k-points) to 69 s (110 atoms, 6 k-points) on 16 vCPUs (AMD EPYC), summing to 3.4 min.", "r²SCAN single point, 5 runs: from 11 s (22 atoms, 36 k-points) to 53 s (44 atoms, 6 k-points, cell with vacuum) on 4 vCPUs, summing to 2.3 min.", "r²SCAN single point with band energies, 2 runs (66 atoms, cell with vacuum): 54 s (12 k-points, bands at 22 k-points) and 66 s (8 k-points, bands at 18 k-points) on 16 vCPUs (AMD EPYC).", "r²SCAN single point with band energies (22 atoms, 16 k-points, bands at 1 k-point): 11 s on 4 vCPUs (Intel Xeon).", "HSE06 single point (22 atoms, 16 k-points): 17 s on 16 vCPUs (AMD EPYC).", "HSE06 single point, 2 runs (44 atoms, 6 k-points, cell with vacuum): 86 s to 1.8 min each on 16 vCPUs.", "Together these used 9.7 vCPU-hours.", "These runs were for 3 cuts of its faces together."]}}